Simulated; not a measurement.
{"material": "amorphous SiO₂/largely crystalline HfO₂ with an oxide layer of 75% Ta and 25% Pm", "family": "dipole layers between amorphous silica and largely crystalline hafnia", "design": {"dopant": "Pm", "codopant": "Ta", "share": 75}, "added_cations_1e14_per_cm2": {"Pm": 1.81, "Ta": 5.44}, "method": "Learned potentials made this structure. NEP89 quenched the two films, and PET-MAD relaxed them, and then, with every mass set to 25 u, melted the middle of the stack at 5000 K, held it at 3200 K for 4.5 ps, cooled it to 1400 K in 9 ps and then to 100 K, and relaxed it. r²SCAN in our DFT code at 500 eV (PAW, Γ point, dipole correction) then relaxed it for up to 12 steps, towards 0.12 eV/Å. Atoms tagged 0 stayed where the potentials put them, and those tagged 2 moved as one body. The undoped stacks' and crystalline oxides' values were calculated beforehand in our DFT code, with the same PAW files. A threshold shift is the vacuum step of a blank, which is the same stack with a layer of HfO₂, less this stack's. The learned potential is poor for open 4f shells, so it melted La in place of Pm, and only the DFT relaxation tells the two apart. There Pm is trivalent, with its 4f electrons held in the core, so their levels are left out of the gap.", "check_against_measurements": "This method missed its check: for six elements, differences between mean shifts were 0.32 V off, where 0.25 was allowed and predicting no change gives 0.44. That supports a large change's direction, and not its size. The other quantities are unchecked. No measured shift was compared for Pm.", "limits": "There is no silicon channel, gate metal or fixed charge, and the layer was put at the interface by hand. The potentials have no explicit long-range electrostatics. PET-MAD's energies favour large dipoles more than r²SCAN's do, so it probably exaggerates differences between layers. The slab's free faces can set its gap. The melt's height is fixed by an assumed volume for each oxide, which the added thickness mostly repeats.", "note": "This is one small glass. Its step scatters from glass to glass by 0.6 to 1.2 V, depending on the layer, so only the mean of many is a prediction. A state's shares are as our DFT code divides it among the atoms, and another division would give other shares.", "caution": "Some of these results are doubtful; see the notes after them.", "zero_of_the_shifts": "The blank only adds HfO₂ to HfO₂, which should shift nothing, yet its vacuum step lies 0.26 ± 0.05 V from that of the stack with no layer, for an unknown cause. So the zero of these shifts is unsure by about that much, and those from the blank were mostly more negative than the measured ones. This layer's mean shift is negative from the blank and positive from the stack with no layer, so the calculation doesn't show which way it moves a threshold.", "threshold_shift_of_all_cells_V": {"mean": -0.23, "standard_error": 0.068, "cells": 128, "mean_from_the_stack_with_no_layer": 0.035}, "r2SCAN": {"vacuum_step_hafnia_less_silica_eV": -1.07, "slab_gap_eV": 3.867, "highest_filled_state_shares": {"O": 0.95, "Si": 0.0, "Hf": 0.05, "Ta": 0.0, "Pm": 0.0}, "lowest_empty_state_shares": {"O": 0.38, "Si": 0.01, "Hf": 0.04, "Ta": 0.55, "Pm": 0.02}, "threshold_shift_V": -0.474, "largest_force_left_eV_per_angstrom": 0.364, "dopants": {"Pm": {"effective_coordination_number": 6.02, "oxygen_bond_angstrom": 2.407, "share_of_its_oxygens_on_Si": 0.27, "share_of_its_oxygens_on_Hf": 0.45}, "Ta": {"effective_coordination_number": 4.7, "oxygen_bond_angstrom": 1.913, "share_of_its_oxygens_on_Si": 0.35, "share_of_its_oxygens_on_Hf": 0.22}}, "Si_O_Si_bridges": 43, "oxygens_on_one_Si": 10, "O_O_bonds": 0}, "structure_from_the_learned_potentials": {"cell_angstrom": [10.5, 10.5, 30.0], "elements": "O Si Si Si O O O Si O O O O O O O Si O O Si Si O O Si O O Si O O Si O Si O Si O Si O O O Si O O O O O Si Si O O O Si O O O O Si O O Si O O O O O Si O Si O Si Si Si O O O O O Hf O Hf O O Hf Hf Hf Hf Hf O O O Hf O O O O Hf O Hf O O O O O O O O O O O O O Hf O Hf Hf O Hf Hf O O O O Hf Hf O O O Hf O O Hf O Hf Hf Hf O O O Hf O O O O Hf O O Ta O O O O Ta O O Pm O O O O Ta O O Ta O O O O Ta Pm Ta O O", "tags": "11101010011010101100010010001110100001111110111101101010100001010011101011112111111121212122222122121222122212212221111121112221112222112212212111111111111111111111111111", "positions_angstrom": [[8.101, 6.159, 15.976], [6.164, 9.838, 10.342], [2.391, 7.058, 12.958], [6.634, 8.382, 7.587], [1.427, 2.306, 16.26], [3.826, 2.789, 8.902], [9.895, 9.838, 13.102], [9.465, 2.589, 8.355], [0.504, 2.255, 7.891], [6.896, 0.821, 10.466], [2.064, 8.346, 9.725], [0.215, 10.23, 7.848], [4.527, 9.589, 10.206], [9.564, 5.928, 6.167], [4.761, 10.404, 13.968], [0.152, 10.073, 6.213], [10.484, 4.072, 11.813], [7.031, 3.355, 11.041], [8.408, 1.641, 5.918], [4.251, 2.934, 7.362], [5.741, 6.997, 7.589], [2.493, 10.118, 11.759], [5.97, 5.375, 7.51], [7.142, 5.053, 6.446], [6.829, 5.989, 11.307], [5.689, 0.572, 6.18], [8.088, 7.968, 7.044], [10.138, 7.206, 8.478], [7.914, 2.025, 10.92], [2.128, 5.547, 12.45], [6.25, 4.667, 10.55], [8.391, 1.663, 7.553], [3.525, 3.383, 10.36], [6.766, 9.087, 9.029], [2.854, 0.858, 6.226], [1.548, 0.157, 5.554], [4.211, 0.313, 5.51], [1.244, 1.0, 10.041], [0.528, 7.672, 9.771], [7.278, 2.725, 15.031], [4.672, 4.408, 10.866], [7.86, 5.041, 13.503], [2.107, 4.143, 10.246], [4.683, 4.481, 7.063], [10.086, 8.449, 12.386], [3.149, 8.953, 10.833], [6.527, 7.296, 13.653], [9.144, 2.249, 9.885], [3.076, 2.492, 6.301], [10.209, 2.727, 12.653], [0.595, 6.236, 10.491], [6.43, 4.784, 8.946], [10.207, 8.65, 10.761], [9.149, 4.119, 7.958], [7.562, 6.428, 12.705], [2.651, 0.53, 7.836], [3.445, 7.778, 11.933], [9.586, 7.378, 6.944], [9.504, 0.503, 5.519], [8.792, 3.213, 5.519], [6.974, 1.133, 5.329], [3.305, 2.116, 11.356], [6.045, 9.573, 6.674], [2.028, 1.116, 11.442], [5.433, 1.809, 7.217], [8.686, 4.574, 6.464], [0.964, 1.683, 12.51], [4.539, 10.245, 15.591], [1.196, 4.994, 11.258], [1.196, 0.878, 8.47], [8.792, 1.969, 12.324], [10.424, 8.464, 6.047], [8.144, 10.0, 20.111], [4.679, 10.3, 20.79], [1.373, 3.073, 20.956], [4.564, 6.612, 19.206], [10.086, 1.209, 22.855], [3.187, 3.795, 20.477], [10.233, 5.664, 20.042], [1.104, 7.317, 17.214], [4.602, 1.009, 19.215], [9.98, 3.46, 20.259], [10.131, 10.127, 20.592], [6.448, 9.063, 20.477], [6.586, 4.988, 24.244], [3.034, 8.046, 18.887], [4.837, 8.94, 24.608], [4.763, 2.42, 20.942], [4.837, 7.572, 23.138], [8.135, 0.907, 16.932], [3.081, 3.737, 22.658], [6.586, 6.456, 22.849], [10.089, 3.737, 22.661], [10.085, 4.986, 24.247], [3.084, 1.208, 22.853], [1.845, 9.256, 17.495], [4.833, 3.691, 24.609], [1.338, 8.936, 24.61], [2.73, 5.548, 19.594], [10.085, 6.456, 22.854], [2.764, 0.112, 18.788], [1.338, 3.69, 24.621], [1.335, 0.879, 24.671], [8.336, 0.883, 24.669], [2.294, 4.932, 16.716], [8.332, 6.134, 24.668], [6.593, 3.735, 22.661], [4.837, 0.881, 24.663], [5.164, 4.871, 20.088], [4.836, 2.322, 23.137], [6.593, 8.985, 22.655], [1.249, 1.836, 18.24], [1.335, 7.571, 23.135], [1.334, 6.133, 24.668], [8.336, 7.573, 23.136], [8.322, 6.418, 19.576], [0.526, 8.927, 19.252], [9.155, 7.311, 18.033], [0.212, 3.521, 18.406], [1.598, 7.635, 21.095], [10.086, 10.233, 24.241], [2.831, 9.288, 20.642], [1.477, 0.031, 21.247], [8.309, 2.465, 21.06], [3.087, 6.457, 22.854], [6.588, 10.237, 24.24], [10.088, 8.986, 22.654], [0.974, 7.807, 13.003], [6.584, 3.387, 20.468], [8.125, 7.607, 21.072], [1.335, 2.324, 23.144], [8.338, 2.326, 23.142], [3.085, 10.233, 24.24], [8.341, 3.691, 24.619], [3.152, 2.592, 18.857], [6.54, 7.422, 18.987], [3.085, 4.986, 24.245], [6.589, 1.208, 22.85], [6.236, 2.224, 18.767], [4.837, 6.133, 24.671], [8.339, 8.94, 24.611], [1.172, 6.842, 19.342], [3.085, 8.985, 22.653], [4.502, 6.398, 17.15], [1.279, 3.909, 15.353], [10.298, 1.376, 19.645], [5.839, 9.978, 18.611], [5.337, 4.931, 14.991], [6.982, 3.997, 17.099], [3.68, 5.647, 15.667], [6.507, 9.28, 11.834], [3.069, 6.972, 14.452], [7.408, 9.059, 17.199], [2.842, 4.118, 14.449], [0.529, 0.159, 17.145], [5.565, 8.956, 15.741], [8.895, 7.324, 12.563], [7.144, 4.652, 15.255], [7.632, 10.039, 14.532], [4.763, 7.714, 20.941], [6.276, 9.203, 13.721], [0.175, 5.524, 15.242], [3.066, 9.863, 16.04], [9.63, 8.575, 15.61], [5.135, 1.074, 16.426], [9.898, 6.92, 16.263], [9.846, 0.498, 14.98], [6.763, 2.105, 16.81], [8.012, 4.495, 19.642], [10.295, 3.008, 14.251]]}, "structure_after_r2SCAN": {"cell_angstrom": [10.5, 10.5, 30.0], "elements": "O Si Si Si O O O Si O O O O O O O Si O O Si Si O O Si O O Si O O Si O Si O Si O Si O O O Si O O O O O Si Si O O O Si O O O O Si O O Si O O O O O Si O Si O Si Si Si O O O O O Hf O Hf O O Hf Hf Hf Hf Hf O O O Hf O O O O Hf O Hf O O O O O O O O O O O O O Hf O Hf Hf O Hf Hf O O O O Hf Hf O O O Hf O O Hf O Hf Hf Hf O O O Hf O O O O Hf O O Ta O O O O Ta O O Pm O O O O Ta O O Ta O O O O Ta Pm Ta O O", "tags": "11101010011010101100010010001110100001111110111101101010100001010011101011112111111121212122222122121222122212212221111121112221112222112212212111111111111111111111111111", "positions_angstrom": [[7.679, 5.394, 16.334], [6.072, 9.668, 10.376], [2.367, 6.795, 13.005], [6.634, 8.382, 7.587], [1.005, 1.835, 16.391], [3.826, 2.789, 8.902], [9.789, 9.456, 13.401], [9.465, 2.589, 8.355], [0.504, 2.255, 7.891], [6.801, 0.645, 10.532], [1.971, 8.102, 9.849], [0.215, 10.23, 7.848], [4.441, 9.36, 10.183], [9.564, 5.928, 6.167], [4.357, 9.73, 14.07], [0.152, 10.073, 6.213], [10.407, 3.841, 11.991], [6.954, 3.179, 10.956], [8.408, 1.641, 5.918], [4.251, 2.934, 7.362], [5.741, 6.997, 7.589], [2.462, 9.948, 11.768], [5.97, 5.375, 7.51], [7.142, 5.053, 6.446], [6.834, 5.77, 11.393], [5.689, 0.572, 6.18], [8.088, 7.968, 7.044], [10.138, 7.206, 8.478], [7.849, 1.853, 10.866], [2.102, 5.322, 12.414], [6.212, 4.538, 10.539], [8.391, 1.663, 7.553], [3.487, 3.256, 10.394], [6.766, 9.087, 9.029], [2.854, 0.858, 6.226], [1.548, 0.157, 5.554], [4.211, 0.313, 5.51], [1.251, 0.896, 10.037], [0.431, 7.459, 9.881], [7.236, 2.19, 15.279], [4.626, 4.309, 10.874], [7.591, 4.681, 13.665], [1.997, 3.882, 10.313], [4.683, 4.481, 7.063], [10.012, 8.123, 12.58], [3.091, 8.74, 10.895], [6.487, 7.014, 13.748], [9.098, 2.172, 9.86], [3.076, 2.492, 6.301], [10.12, 2.395, 12.686], [0.444, 5.956, 10.491], [6.43, 4.784, 8.946], [10.108, 8.363, 10.951], [9.149, 4.119, 7.958], [7.496, 6.096, 12.853], [2.651, 0.53, 7.836], [3.41, 7.59, 12.026], [9.586, 7.378, 6.944], [9.504, 0.503, 5.519], [8.792, 3.213, 5.519], [6.974, 1.133, 5.329], [3.34, 1.935, 11.343], [6.045, 9.573, 6.674], [2.038, 0.955, 11.441], [5.433, 1.809, 7.217], [8.686, 4.574, 6.464], [0.946, 1.481, 12.483], [4.297, 9.598, 15.709], [1.079, 4.746, 11.315], [1.196, 0.878, 8.47], [8.716, 1.691, 12.244], [10.424, 8.464, 6.047], [7.64, 9.059, 19.953], [4.092, 9.551, 20.911], [0.79, 2.368, 20.953], [4.005, 5.877, 19.204], [9.487, 0.422, 22.912], [2.613, 3.119, 20.537], [9.67, 4.94, 20.059], [0.586, 6.785, 17.206], [4.052, 0.299, 19.363], [9.385, 2.753, 20.304], [9.589, 9.44, 20.651], [5.827, 8.279, 20.547], [5.987, 4.201, 24.3], [2.504, 7.332, 18.935], [4.238, 8.153, 24.665], [4.191, 1.696, 21.017], [4.238, 6.785, 23.194], [7.672, 0.302, 17.092], [2.482, 2.951, 22.715], [5.986, 5.669, 22.906], [9.49, 2.95, 22.718], [9.486, 4.2, 24.303], [2.484, 0.422, 22.909], [1.441, 8.637, 17.54], [4.234, 2.904, 24.665], [0.739, 8.15, 24.666], [2.145, 4.849, 19.604], [9.486, 5.67, 22.91], [2.221, -0.548, 18.93], [0.739, 2.903, 24.677], [0.736, 0.092, 24.727], [7.736, 0.096, 24.726], [1.944, 4.495, 16.741], [7.733, 5.348, 24.724], [5.994, 2.948, 22.717], [4.238, 0.094, 24.719], [4.568, 4.155, 20.16], [4.237, 1.535, 23.194], [5.994, 8.198, 22.711], [0.737, 1.203, 18.307], [0.736, 6.784, 23.192], [0.735, 5.346, 24.724], [7.737, 6.787, 23.192], [7.753, 5.703, 19.577], [0.112, 8.324, 19.326], [8.769, 6.73, 18.201], [-0.422, 2.813, 18.431], [0.986, 6.877, 21.136], [9.487, 9.447, 24.298], [2.214, 8.555, 20.71], [0.884, -0.705, 21.393], [7.722, 1.718, 21.111], [2.488, 5.67, 22.91], [5.989, 9.45, 24.296], [9.489, 8.199, 22.71], [0.946, 7.522, 13.112], [6.008, 2.691, 20.558], [7.508, 6.775, 21.14], [0.736, 1.537, 23.201], [7.739, 1.539, 23.199], [2.486, 9.446, 24.296], [7.742, 2.904, 24.676], [2.625, 1.93, 18.924], [5.997, 6.732, 19.025], [2.486, 4.199, 24.301], [5.99, 0.421, 22.907], [5.73, 1.503, 18.874], [4.238, 5.347, 24.727], [7.74, 8.153, 24.668], [0.586, 6.165, 19.354], [2.486, 8.198, 22.71], [4.164, 5.758, 17.155], [0.89, 3.455, 15.494], [9.737, 0.653, 19.686], [5.268, 9.305, 18.737], [5.004, 4.335, 14.864], [6.112, 3.394, 17.124], [3.398, 5.083, 15.61], [6.328, 8.984, 11.825], [3.002, 6.566, 14.5], [7.154, 8.585, 17.612], [2.388, 3.664, 14.457], [0.145, -0.44, 17.099], [5.569, 8.593, 15.861], [8.898, 6.91, 12.768], [6.804, 4.044, 15.322], [7.265, 10.045, 14.301], [4.21, 6.945, 20.976], [6.061, 8.884, 13.718], [-0.308, 5.002, 15.344], [2.901, 9.095, 16.278], [8.851, 8.058, 15.78], [4.685, 0.583, 16.395], [9.365, 6.408, 16.353], [9.294, 0.177, 15.163], [6.256, 1.511, 16.954], [7.425, 3.778, 19.693], [10.027, 2.457, 14.304]]}, "notes_on_the_results": {"known_limit": "Where our DFT code holds a lanthanide's 4f shell in the core, it uses pslibrary's PAW files with an added f projector. That projector was set by agreement with VASP, so a repeat in VASP isn't wholly independent. "}, "run_times": ["melt and quench of 2 cells with the learned potential PET-MAD, 64 runs (170 atoms): 2,063 to 6,745 s each on 4 vCPUs (AMD EPYC, Intel Xeon).", "r²SCAN relaxation in our DFT code, 128 runs (170 atoms): 132 to 729 s each on 16 vCPUs (AMD EPYC, Intel Xeon).", "HSE06 single point in our DFT code, 4 runs (170 atoms): 686 to 1,830 s each on 16 vCPUs (AMD EPYC, Intel Xeon)."]}